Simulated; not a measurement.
{"formula": "Er2CdS4", "space_group": "Fd-3m", "property": "relaxed structure and ground state", "method": {"name": "r²SCAN+D4", "program": "our DFT code", "in_general": "The crystal is relaxed with density functional theory in our DFT code, a plane-wave PAW code, using r²SCAN+D4, with spin. That is r²SCAN, a meta-GGA functional, with the D4 correction for dispersion forces. DFT starts from a learned potential's guess (PET-MAD or PET-OMat) where that lies near the starting structure, and from the starting structure too where the guess goes far. A few collinear magnetic orders are tried wherever a moment survives, and the relaxation keeps the starting symmetry unless such an order lowers it. All this is at 0 K, for perfectly ordered crystals, without zero-point energy, spin–orbit coupling or a Hubbard U. D4 adds an attraction between pairs of atoms, whose strength goes by their elements, their numbers of neighbours and their estimated charges, and a term for triples. For many elements the pairs' strength can change abruptly with the number of neighbours, which put steps of up to 40 meV per atom in the energies of their measured crystals as we scaled the cells. Such steps turned up with Be, Na, Mg, K, Ca, Cr, Mn, Fe, Co, Ni, Rb, Sr, Tc, Ru, Pd, In, Sn, Cs, Ba, Eu, Re, Os, Tl and Pb, though seldom with some of them. Smaller ones, of up to about 7 meV per atom, also turned up with some of the other elements, most often Mo and W.", "caveats": ["Holding 4f in the core leaves false steps in formation energy. Beyond La's own error against measurement, our sesquioxides in plain r²SCAN are bound too weakly by 0.4 eV for each Pr, 0.25 for Nd and 0.1 for Sm, and too strongly by up to 0.1 for Tb to Er and 0.2 for Tm.", "The steps are smaller in alloys. The energy above competing phases mostly cancels these steps. A frozen 4f shell overstates the lanthanides' contraction. In our r²SCAN tests against measured cells, insulators' volumes were typically 2% too large with Pr or Nd and 1 to 2% too small with Dy to Tm, against 0.5% too large with Y, La or Lu.", "Our PAW files hold the 4f electrons of Er in the core, as those of a trivalent ion, so its 4f moments and levels are left out unless a method treats that shell by name."]}, "notes": ["Er is calculated as trivalent, with its 4f electrons held in the core, so their moment and levels are left out. Its PAW file is pslibrary's, regenerated by Quantum ESPRESSO 7.5's atomic code with an added f projector that was set by agreement with VASP.", "Holding 4f in the core leaves false steps in formation energy. Beyond La's own error against measurement, our sesquioxides in plain r²SCAN are bound too weakly by 0.4 eV for each Pr, 0.25 for Nd and 0.1 for Sm, and too strongly by up to 0.1 for Tb to Er and 0.2 for Tm. Gd's and Lu's, with 4f in the valence, are 0.15 and 0.2 too weak on that scale. The steps are smaller in alloys. The energy above competing phases mostly cancels these steps. A frozen 4f shell overstates the lanthanides' contraction. In our r²SCAN tests against measured cells, insulators' volumes were typically 2% too large with Pr or Nd and 1 to 2% too small with Dy to Tm, against 0.5% too large with Y, La or Lu."], "structure": {"origin_choice": 2, "cell": {"a": 11.121}, "sites": [["Er", "16c", 0, 0, 0], ["Cd", "8b", 0.375, 0.375, 0.375], ["S", "32e", 0.2426, 0.2426, 0.2426]], "relaxed_in": "r²SCAN+D4", "starting_structure": "a measured one from the Crystallography Open Database", "before_relaxation": {"space_group": "Fd-3m", "origin_choice": 2, "cell": {"a": 11.1}, "sites": [["Er", "16c", 0, 0, 0], ["Cd", "8b", 0.375, 0.375, 0.375], ["S", "32e", 0.2409, 0.2409, 0.2409]]}}, "values": {"volume_Å3_per_atom": 24.56, "density_g_per_cm3": 5.56, "band_gap_eV": 1.57, "least_direct_gap_eV": 1.57, "magnetic_order_without_4f_moments": "none"}, "measured": ["Measured at an unlisted temperature: a = 11.100 Å (Tomas et al., Materials Research Bulletin 13, 857, 1978; COD 1525393). The relaxed volume is 0.6% larger. In the measured cell, the relaxed fractional coordinates put every atom within 0.04 Å of its measured place."], "notes_on_the_results": {"notes": ["Relaxed Er₂CdS₄: space group Fd-3m, 14 atoms in the primitive cell, 24.56 Å³ per atom, 5.56 g/cm³", "Neighbours: Er has 6 S at 2.70 Å [ErS₆ octahedron, angles 86 to 94°]. Cd has 4 S at 2.55 Å [CdS₄ tetrahedron]. S has 1 Cd at 2.55 Å and 3 Er at 2.70 Å. The shortest Er–Er distance is 3.93 Å.", "Formation energy: −1.978 eV per atom, from hcp Er (space group P6_3/mmc), hcp Cd (space group P6_3/mmc) and orthorhombic S₈ (space group Fddd).", "Magnetism: no moments survive from a start with parallel spins. Er's 4f moment is left out, since its 4f electrons are held in the core.", "Band gap (r²SCAN+D4): 1.57 eV, direct, at Γ."]}, "run_times": {"this_calculation": ["Our DFT code, r²SCAN+D4 single point, 2 runs (14 atoms): 11 s (5×5×5 k-mesh) and 24 s (3×3×3 k-mesh, spin-polarised) on 4 vCPUs (Intel Xeon).", "Our DFT code, r²SCAN+D4 relaxation (14 atoms, 3×3×3 k-mesh, 5 steps): 24 s on 4 vCPUs (Intel Xeon).", "Our DFT code, r²SCAN+D4 single point with band energies, 2 runs (14 atoms, 3×3×3 k-mesh): 9 s (bands at 2 k-points) and 22 s (bands at 20 k-points) on 4 vCPUs (Intel Xeon).", "Together these used 6.0 vCPU-minutes."]}}